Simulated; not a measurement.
{"series": "Capture at the levels of As_Ga–B_Ga in zinc-blende GaAs", "what_changes": "the charge", "about": "These values are gathered from the members' own records, and the series may have further members that aren't given here. A pair of members is compared in the methods that have both. The methods disagree on it if two put it in opposite orders, each by more than any stated margin, and it's otherwise too close to tell if one is within that margin. Signs are counted likewise. A percentage is null where the mean size is within the margin. Agreement between methods doesn't show that they're right.", "quantities": [{"quantity": "the level above the valence band, in eV", "methods_and_checks": ["DFT, in supercells of 120 to 224 sites, with the screened hybrid HSE06, r²SCAN with 1/ε∞ of exact exchange (DD-r²SCAN), the middle-range hybrid HISS and plain r²SCAN. Each has its own band edges and its own curves, along the line between the two charges' minima. A small v is a vacancy. HSE06's levels passed their lab check, missing 55 measured ones, mostly in Si, Ge and GaN, by 0.13 eV on average (10% of the gap), while HISS's and r²SCAN's failed it. HSE06's differences within a host missed by 0.14 eV, nearly their own mean size, its only three in oxides were about 0.4 eV too shallow, and no gate oxide or silicon nitride was checked."], "members": [{"member": "(+2/+1)", "HSE06": 0.37, "DD-r²SCAN": 0.3, "HISS": 0.56, "r²SCAN": 0.11}, {"member": "(+1/0)", "DD-r²SCAN": 0.72, "HISS": 0.94, "r²SCAN": 0.5}]}, {"quantity": "the mean of the two charges' relaxation energies, in eV", "methods_and_checks": ["DFT, in supercells of 120 to 224 sites, with the screened hybrid HSE06, r²SCAN with 1/ε∞ of exact exchange (DD-r²SCAN), the middle-range hybrid HISS and plain r²SCAN. Each has its own band edges and its own curves, along the line between the two charges' minima. A small v is a vacancy. These missed their lab check: 20 in HSE06, mostly in GaN, were too large by 0.17 eV on average (53% of their mean), as an offset and not a factor, though changes within a host were good to 28%."], "members": [{"member": "(+2/+1)"}, {"member": "(+1/0)"}]}, {"quantity": "the classical barrier to capturing an electron, in eV, where the level is in the gap and the curves give one under 2.5", "methods_and_checks": ["DFT, in supercells of 120 to 224 sites, with the screened hybrid HSE06, r²SCAN with 1/ε∞ of exact exchange (DD-r²SCAN), the middle-range hybrid HISS and plain r²SCAN. Each has its own band edges and its own curves, along the line between the two charges' minima. A small v is a vacancy. These missed their lab check: half of 16 in HSE06 were 0.12 to 2.3 eV where the measured activation energy is under 0.09, so a high one doesn't show that the real capture is slow."], "members": [{"member": "(+2/+1)", "note": "HSE06's, DD-r²SCAN's and r²SCAN's rest on an extended curve."}, {"member": "(+1/0)"}]}, {"quantity": "the classical barrier to capturing a hole, in eV, where the level is in the gap and the curves give one under 2.5", "methods_and_checks": ["DFT, in supercells of 120 to 224 sites, with the screened hybrid HSE06, r²SCAN with 1/ε∞ of exact exchange (DD-r²SCAN), the middle-range hybrid HISS and plain r²SCAN. Each has its own band edges and its own curves, along the line between the two charges' minima. A small v is a vacancy. These missed their lab check: half of 16 in HSE06 were 0.12 to 2.3 eV where the measured activation energy is under 0.09, so a high one doesn't show that the real capture is slow."], "members": [{"member": "(+2/+1)", "HSE06": 0.03, "DD-r²SCAN": 0.01, "r²SCAN": 0.01}, {"member": "(+1/0)", "note": "r²SCAN's rests on an extended curve."}]}]}